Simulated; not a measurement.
{"formula": "NaAc2WO6", "space_group": "R-3", "property": "refractive index and optical absorption", "method": {"name": "r²SCAN+U by independent particles, moved to HSE06's gap, without excitons, local fields, phonons or spin–orbit coupling", "program": "dft", "known_error": "We have no test on magnets, and in our tests on 54 other crystals with direct gaps over 1.2 eV, it missed the refractive index measured below the gap by 3% on average."}, "notes": ["In a magnet one shift for all transitions is crude, and those within an ion's own shell, which colour many such crystals, are missing. If p, d or f levels of W form a band edge, spin–orbit coupling mixes them, which can brighten a weak or forbidden transition, though not one that parity forbids.", "Spin–orbit coupling, which is left out, may change the gap and this spectrum.", "The onsets share the error of HSE06's gap. In our one test on a magnet of a 4d or 5d metal HSE06's gap was about 2 eV wider than the measured one, and in 44 magnetic insulators of 3d metals it missed by 0.7 eV on average.", "Coordinates of k are in the reciprocal axes of the conventional cell.", "The remaining notes are on the crystal's structure and ground state.", "The gap in r²SCAN+U may be too narrow, but a U on Mo or W can also open a gap in a crystal that is really a metal.", "The magnetic orders were compared without spin–orbit coupling, which is strong on W, and can change which is lowest.", "r²SCAN+U can choose the wrong magnetic order, or give one to a crystal that really has none.", "A U can give moments to a compound with one d electron that really has none, as it does the metal SrVO₃, and VO₂, whose ions really pair."], "caution": "Some of these results are doubtful; see the notes after them.", "structure": {"cell": {"a": 5.966, "c": 13.671}, "sites": [["Na", "3a", 0, 0, 0], ["Ac", "6c", 0, 0, 0.2518], ["W", "3b", 0, 0, 0.5], ["O", "18f", 0.0285, 0.4295, 0.2458]], "relaxed_in": "r²SCAN+U (U = 3 eV on W)", "starting_structure": "a calculated one from the Alexandria database"}, "values": {"refractive_index_at_long_wavelengths": 2.17, "electronic_permittivity": 4.69, "refractive_index_at_589_nm": 1.98, "refractive_index_at_589_nm_by_polarisation": {"across c": 2.0, "along c": 1.94}, "birefringence_at_long_wavelengths": 0.018, "birefringence_at_589_nm": 0.064, "abbe_number": null, "onset_of_direct_absorption_at_1_per_μm_eV": 1.83, "onset_above_band_gap_eV": 0.18, "onset_of_direct_absorption_at_10_per_μm_eV": 4.49, "direct_absorption_at_589_nm_per_μm": 4.9, "efficiency_of_an_ideal_solar_cell_0.5_μm_thick_by_direct_absorption_percent": 9.9}, "ground_state": {"method": "r²SCAN+U", "program": "dft", "energy_above_hull_meV_per_atom": 0, "magnetic_order": "ferromagnetic"}, "notes_on_the_results": {"notes": ["Every transition is moved down by 0.07 eV, which makes the least direct gap 1.82 eV, as in HSE06. The band gap in HSE06 is 1.65 eV, and without phonons nothing is absorbed between the two.", "The transition across r²SCAN+U's least direct gap, at the zone-boundary point k = (0.5, 0, 0.5), is forbidden or nearly so: its Kane energy 2|p|²/m is under 0.01 eV. The first transition at that point whose mean Kane energy is 1 eV or more lies 2.65 eV higher.", "Up to 9 eV, the mean ε₂, smoothed by 0.1 eV, has peaks of 1.2 at 2.0 eV, 4.1 at 5.5 eV and 5.8 at 8.1 eV.", "Light of 589 nm lies above the direct gap, so the index there is the real part of a complex one, which we haven't tested and which can change fast with the wavelength. The mean index doesn't rise from 656 nm to 486, where it is 2.50 and 2.19, so it has no Abbe number.", "Sunlight (AM1.5G) offers 23.9 mA/cm² above the band gap of 1.65 eV, of which a film 500 nm thick on a mirror, with no reflection at its front, absorbs 8.1 by direct transitions. With only the radiative loss of a perfect absorber with that gap, a film's efficiency would be 9.9%.", "HSE06 can hold up moments and open a false gap in a compound of a 4d or 5d metal that is really a metal, as many ruthenates and molybdates are.", "The remaining notes are on the crystal's structure and ground state.", "The lowest calculated mixture of competing phases rests on the fitted energy of W, with which that metal's compounds are usually off by 0.1 eV for each of its atoms, and seldom by over 0.3. Alloys and other metal-rich compounds of W are left out in r²SCAN+U, and one of them might lower the mixture."]}, "run_times": {"this_property": ["HSE06 single point with band energies, 2 runs (10 atoms, 4×4×4 k-mesh, bands at 1 k-point, spin-polarised): 27 to 64 s each on 16 vCPUs.", "PBEsol+U single point, 2 runs (10 atoms, 3×3×3 k-mesh, spin-polarised): 12 to 13 s each on 4 vCPUs (Intel Xeon).", "PBEsol+U search for the lowest filling of the orbitals (10 atoms, 3×3×3 k-mesh, spin-polarised, light settings): 79 s on 4 vCPUs (Intel Xeon).", "r²SCAN+U single point with independent-particle optics, 2 runs (10 atoms, 8×8×8 k-mesh, spin-polarised): 45 s (1 k-point for the optics, 44 empty bands) and 6.2 min (60 empty bands, k·p interpolation between the k-points) on 16 vCPUs (Intel Xeon).", "Together these used 2.4 vCPU-hours."]}}